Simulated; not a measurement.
{"formula": "SnV3O8", "space_group": "P1", "property": "dielectric response", "method": {"name": "PBEsol+U (U = 2.4 eV on V) perturbation theory, at 0 K, in its magnetic order", "program": "dft", "known_error": "In our tests of PBEsol on magnetic insulators, nearly all with a U, the electronic permittivity was typically 17% above the measured one (17 crystals, whose mean errors ran from 5 to 40%), and the static one typically 15% off, mostly too high, and at worst by about 43% (19, many measured at room temperature)."}, "notes": ["The indices and the reflectance, at normal incidence, hold well below the gap and above the vibrations, and the polarisability is by Clausius and Mossotti's relation. A single permittivity is a mean over directions, and the single index and the reflectance follow from the mean electronic permittivity. The principal indices are listed lowest first, and the birefringence is their spread.", "Tensors have x along a and y in the plane of a and b, and a Born tensor is that of the atom at its site's listed position, with a row for each direction of the field. An element's sites are numbered in the structure's order.", "The listed frequencies are harmonic, at Γ and transverse, with each degenerate set given once. Stability away from Γ wasn't calculated.", "The static permittivity is for a cell that keeps its shape, so it leaves out any part from a piezoelectric strain.", "The values leave out spin–orbit coupling.", "The remaining notes are on the crystal's structure and ground state.", "r²SCAN+U can choose the wrong magnetic order, or give one to a crystal that really has none.", "A U can give moments to a compound with one d electron that really has none, as it does the metal SrVO₃, and VO₂, whose ions really pair.", "With a U, an order of the d orbitals can distort a crystal far more than it really does."], "caution": "Some of these results are doubtful; see the notes after them.", "values": {"static_permittivity": 26.1, "electronic_permittivity": 8.87, "ionic_permittivity": 17.2, "refractive_index": 2.98, "principal_refractive_indices": [2.804, 3.021, 3.103], "birefringence": 0.299, "reflectance_below_the_gap": 0.247, "electronic_polarisability_Å3_per_formula_unit": 21.4, "static_permittivity_tensor": [[32.1, 4.3, -5.7], [4.3, 22.5, -1.0], [-5.7, -1.0, 23.7]], "electronic_permittivity_tensor": [[9.51, 0.21, -0.03], [0.21, 9.22, -0.18], [-0.03, -0.18, 7.89]], "born_charges_e": [{"site": "Sn", "mean": 4.91, "tensor": [[5.02, -0.08, -0.6], [0.09, 4.68, -0.28], [-0.62, -0.14, 5.04]]}, {"site": "V1", "mean": 4.97, "tensor": [[5.92, -0.56, -0.37], [0.06, 4.21, -0.02], [-0.45, -0.07, 4.79]]}, {"site": "V2", "mean": 5.12, "tensor": [[4.9, 0.52, -0.6], [1.09, 5.47, -0.1], [-0.91, 0.32, 5.0]]}, {"site": "V3", "mean": 5.05, "tensor": [[5.29, 1.23, -1.15], [-0.01, 4.79, 0.15], [-0.25, 0.16, 5.08]]}, {"site": "O1", "mean": -2.57, "tensor": [[-2.72, -1.29, 1.54], [-0.99, -2.47, 0.06], [1.29, 0.13, -2.52]]}, {"site": "O2", "mean": -2.41, "tensor": [[-2.5, -0.58, -1.28], [-0.73, -1.82, -0.16], [-1.27, -0.29, -2.91]]}, {"site": "O3", "mean": -2.54, "tensor": [[-2.94, 1.34, 1.71], [0.82, -2.2, -0.21], [1.44, -0.35, -2.48]]}, {"site": "O4", "mean": -2.38, "tensor": [[-2.29, 0.73, -0.66], [0.72, -2.71, -0.52], [-0.5, -0.22, -2.13]]}, {"site": "O5", "mean": -2.64, "tensor": [[-2.2, 0.47, 1.01], [0.11, -3.0, 1.01], [1.07, 0.34, -2.72]]}, {"site": "O6", "mean": -2.36, "tensor": [[-2.54, 0.88, -1.12], [1.05, -2.45, -0.02], [-0.72, -0.47, -2.1]]}, {"site": "O7", "mean": -2.45, "tensor": [[-2.62, -1.37, -0.52], [-1.41, -2.46, -0.24], [-0.63, -0.15, -2.26]]}, {"site": "O8", "mean": -2.72, "tensor": [[-3.32, -1.27, 2.03], [-0.8, -2.04, 0.33], [1.54, 0.73, -2.79]]}], "infrared_active_frequencies_cm-1": [157, 167, 193, 198, 227, 251, 253, 291, 295, 305, 313, 337, 342, 348, 352, 385, 398, 405, 415, 444, 467, 471, 487, 501, 506, 515, 544, 591, 601, 629, 659, 668, 765], "permittivity_that_each_adds": [0.33, 0.96, 0.97, 1.11, 0.42, 0.55, 1.29, 0.74, 0.65, 0.16, 0.73, 0.46, 0.61, 0.53, 1.44, 0.07, 1.07, 0.15, 0.27, 0.02, 0.8, 0.18, 0.02, 1.06, 1.02, 0.89, 0.32, 0.09, 0.07, 0.12, 0.03, 0.06, 0.03], "other_optical_frequencies_cm-1": [], "highest_polar_longitudinal_frequency_cm-1": 775}, "structure": {"cell": {"a": 4.539, "b": 4.972, "c": 5.483, "alpha": 90.22, "beta": 90.04, "gamma": 90.85}, "sites": [["Sn", "1a", 0, 0, 0], ["V", "1a", 0.0062, 0.4904, 0.6553], ["V", "1a", 0.5017, 0.9858, 0.4983], ["V", "1a", 0.5078, 0.4944, 0.1701], ["O", "1a", 0.2358, 0.837, 0.7012], ["O", "1a", 0.2394, 0.3549, 0.9584], ["O", "1a", 0.2688, 0.3345, 0.4665], ["O", "1a", 0.2948, 0.8274, 0.221], ["O", "1a", 0.7221, 0.1822, 0.234], ["O", "1a", 0.7328, 0.6705, 0.454], ["O", "1a", 0.7736, 0.1721, 0.709], ["O", "1a", 0.7741, 0.6469, 0.9473]], "relaxed_in": "r²SCAN+U (U = 1 eV on V)", "starting_structure": "a calculated one from the Alexandria database"}, "ground_state": {"method": "r²SCAN+U", "program": "dft", "energy_above_hull_meV_per_atom": 32, "magnetic_order": "ferromagnetic"}, "notes_on_the_results": {"notes": ["Perturbation theory here doesn't take r²SCAN+U with spin, so the crystal was relaxed again in PBEsol+U, with a U of 2.4 eV on V. These results are for that crystal, and the structure that is given is the one from which it began. The new cell is the same size, and its gap on the k-mesh is 0.91 eV.", "Of the 17.2 that the ions add to the mean permittivity, 1.44 comes from the vibration at 352 cm⁻¹ (kinetic energy 73% O and 23% V). The lowest vibration that adds 0.1 or more is at 157 cm⁻¹ (42% Sn, 38% V and 20% O), and adds 0.33. The polar vibrations' mean frequency, weighted by what each adds and taken over inverse squares, is 281 cm⁻¹.", "The lowest optical vibration's kinetic energy is 42% Sn, 38% V and 20% O, and the highest one's 90% O and 10% V.", "With so narrow a gap the electronic permittivity can be far off.", "A separate calculation in HSE06, on the structure that is given, gave a mean electronic permittivity of 6.24. HSE06 was usually the nearer to measurement in our tests on magnets, so this record's electronic permittivity and indices may be too high by more than its known error says. But with so narrow a gap HSE06's can be far off too.", "The remaining notes are on the crystal's structure and ground state.", "The crystal's relaxation began in space group P2 with 12 atoms in the primitive cell, and didn't keep that symmetry."]}, "run_times": {"this_property": ["PBEsol+U single point, 4 runs (12 atoms, spin-polarised): from 24 s to 96 s (both of those: 48 k-points, light settings) on 4 vCPUs (AMD EPYC), summing to 4.1 min.", "PBEsol+U single point (12 atoms, 384 k-points, spin-polarised): 1.9 min on 16 vCPUs (AMD EPYC).", "PBEsol+U search for the lowest filling of the orbitals, 2 runs (12 atoms, 24 k-points, spin-polarised, light settings): 63 to 79 s each on 4 vCPUs (AMD EPYC).", "PBEsol+U relaxation, stopped by an error (12 atoms, 144 k-points, spin-polarised, 30 steps): 5.4 min on 16 vCPUs (AMD EPYC).", "PBEsol+U relaxation, 2 runs (12 atoms, spin-polarised, 2 steps): 32 s (144 k-points) and 77 s (300 k-points) on 16 vCPUs (AMD EPYC).", "PBEsol+U single point with band energies, 3 runs (12 atoms, 300 k-points, spin-polarised): from 17 s (bands at 38 k-points) to 45 s (bands at 30 k-points) on 16 vCPUs (AMD EPYC), summing to 96 s.", "PBEsol+U DFPT Γ-point phonons, permittivity and Born charges with their ground state (12 atoms, 180 k-points, 288-point k-mesh for the field's response in a reduced basis, spin-polarised): 33 min on 16 vCPUs (AMD EPYC).", "Together these used 12 vCPU-hours."]}}